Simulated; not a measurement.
{"formula": "ErCoGe2", "space_group": "Cmcm", "property": "orbital make-up of the electronic states", "method": {"name": "r²SCAN, with Löwdin's projections of the states", "program": "our DFT code", "known_error": "In our tests on 61 crystals, our DFT code and VASP agreed within 0.05 eV on a centre and 1 point on a share nine times in ten, but another choice of orbitals often changes a share by 10 to 60% of itself, and typically moves a centre by 0.1 eV, or by 0.3 for an early metal's d and 0.7 for a metal's p."}, "notes": ["Our DFT code projects the states on free atoms' orbitals, made orthogonal by Löwdin's method, and our own script averages over energy, so counts and shares are approximate.", "A shell's centre is the mean energy of the middle 80% of its filled states, over all its element's atoms, and its marks are the means around their 10% and 90% points. Its count includes its share of the bonds, so a formally empty shell has one too.", "Energies are from the Fermi level, and states are counted down to −12 eV, or −17 for Er 5d, Ge 4s and Ge 4p. A shell may have gaps between its marks, so its centre is a mean and needn't be a level. Weight in a distant band can pull a mark far out, and the centre too.", "Densities of states are of both spins, and are converged to about 5%, except beside narrow peaks and in dips. Those at the Fermi level are averaged over about 0.1 eV, so beside a steep edge they take in its tail.", "The rest of the states lies in shells that aren't named, such as most elements' outer s, or in no orbital, as between the atoms. Most metals' empty p shells aren't projected on, so their neighbours' counts and shares take in part of that weight.", "The d shell of Er is wide enough to take in part of the neighbours' states, so its weight in the filled states and at the Fermi level can be too high.", "The remaining notes are on the crystal's structure and ground state.", "A real form can lie above another if it is made at high pressure or temperature. DFT can also misrank two forms, as r²SCAN puts rutile above anatase, and hcp Co above bcc.", "Er is calculated as trivalent, with its 4f electrons held in the core, so their moment and levels are left out. Its PAW file is pslibrary's, regenerated with an added f projector that was set by agreement with VASP.", "r²SCAN puts the magnetic metals Cr, Fe and Co too low in energy beside many of their compounds, so one that has been made can seem unstable, most of all where that element is among its competing phases."], "structure": {"cell": {"a": 4.078, "b": 16.43, "c": 4.095}, "sites": [["Er", "4c", 0, 0.1105, 0.25], ["Co", "4c", 0, 0.32, 0.25], ["Ge", "4c", 0, 0.4556, 0.25], ["Ge", "4c", 0, 0.7493, 0.25]], "relaxed_in": "r²SCAN", "starting_structure": "a calculated one from the Materials Project"}, "values": {"filled_shells": {"Er 5d": {"electrons_per_atom": 2.2, "centre_eV": -2.96, "lower_mark_eV": -8.9, "upper_mark_eV": -0.4}, "Co 3d": {"electrons_per_atom": 8.0, "centre_eV": -1.66, "lower_mark_eV": -3.6, "upper_mark_eV": -0.6}, "Ge 4s": {"electrons_per_atom": 1.3, "centre_eV": -9.25, "lower_mark_eV": -11.5, "upper_mark_eV": -4.7}, "Ge 4p": {"electrons_per_atom": 2.9, "centre_eV": -3.63, "lower_mark_eV": -7.6, "upper_mark_eV": -1.1}}, "states_at_the_fermi_level_per_eV_per_atom": 0.41, "mean_states_per_eV_per_atom_in_ranges_from_the_fermi_level": {"−1.5 to 0 eV": 1.03, "−0.3 to 0 eV": 0.49, "0 to 0.3 eV": 0.42, "0 to 1.5 eV": 0.34}, "shares_at_the_fermi_level_percent": {"Co 3d": 42, "Er 5d": 26, "Ge 4p": 23, "Ge 4s": 4, "the rest": 6}, "states_at_the_fermi_level_per_eV_per_atom_of_its_element": {"Er 5d": 0.42, "Co 3d": 0.68, "Ge 4s": 0.03, "Ge 4p": 0.19}}, "ground_state": {"method": "r²SCAN", "program": "our DFT code", "energy_above_hull_meV_per_atom": 25, "magnetic_order_without_4f_moments": "none"}, "notes_on_the_results": {"notes": ["Within 1.5 eV of the Fermi level the density of states, per eV and atom and averaged over about 0.1 eV, is highest (1.88) at −1.30 eV. It stays above half of that from −1.68 to −0.73 eV, which reaches beyond those 1.5 eV. Within 1.5 eV of the Fermi level it is lowest (0.24) at +1.45 eV.", "The remaining notes are on the crystal's structure and ground state.", "Another structure of this formula, one built by analogy in space group Immm, lies 16 meV per atom below the crystal."]}, "run_times": {"this_property": ["Our DFT code, r²SCAN single point with density of states (8 atoms, 9×9×9 k-mesh, 4,624-point k-mesh for the density of states): 44 s on 16 vCPUs (AMD EPYC)."]}}